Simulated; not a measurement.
{"formula": "LaRuF6", "space_group": "Fm-3m", "property": "dielectric response", "method": {"name": "r²SCAN finite displacements for the vibrations and the Born charges, by forces and Berry phases, and HSE06 perturbation theory for the electronic permittivity, at 0 K, in its magnetic order and averaged over that order's domains", "program": "dft", "known_error": "In our tests of this method on magnetic insulators in which HSE06 gave a value, most of them with a U, the electronic permittivity was typically 5% from the measured one (12 crystals, whose mean errors reached 10%), and the static one typically 7% (15, many measured at room temperature, whose mean errors reached 21%), but no tested crystal had a moment on a 4d or 5d metal."}, "notes": ["Perturbation theory here doesn't take r²SCAN with spin, so the electronic permittivity is HSE06's, on the same structure.", "The indices and the reflectance, at normal incidence, hold well below the gap and above the vibrations, and the polarisability is by Clausius and Mossotti's relation.", "Tensors have x along a and y in the plane of a and b, and a Born tensor is that of the atom at its site's listed position, with a row for each direction of the field.", "The listed frequencies are harmonic, at Γ and transverse, with each degenerate set given once, and a negative one is imaginary. Stability away from Γ wasn't calculated.", "The remaining notes are on the crystal's structure and ground state.", "r²SCAN can choose the wrong magnetic order, or give one to a crystal that really has none."], "caution": "Some of these results are doubtful; see the notes after them.", "structure": {"cell": {"a": 8.636}, "sites": [["La", "4a", 0, 0, 0], ["Ru", "4b", 0.5, 0.5, 0.5], ["F", "24e", 0.2693, 0, 0]], "relaxed_in": "r²SCAN", "starting_structure": "a calculated one from the Alexandria database"}, "values": {"static_permittivity": 5.11, "electronic_permittivity": 2.17, "ionic_permittivity": 2.94, "refractive_index": 1.47, "principal_refractive_indices": [1.473, 1.473, 1.473], "birefringence": 0.0, "reflectance_below_the_gap": 0.037, "electronic_polarisability_Å3_per_formula_unit": 10.8, "static_permittivity_tensor": [[5.11, 0, 0], [0, 5.11, 0], [0, 0, 5.11]], "electronic_permittivity_tensor": [[2.17, 0, 0], [0, 2.17, 0], [0, 0, 2.17]], "born_charges_e": [{"site": "La", "mean": 4.39}, {"site": "Ru", "mean": 3.21}, {"site": "F", "mean": -1.27, "tensor": [[-2.85, 0, 0], [0, -0.48, 0], [0, 0, -0.48]]}], "infrared_active_frequencies_cm-1": [166, 267, 483], "permittivity_that_each_adds": [1.56, 0.09, 1.28], "other_optical_frequencies_cm-1": [-21, 181, 185, 522, 622], "highest_polar_longitudinal_frequency_cm-1": 617}, "ground_state": {"method": "r²SCAN", "program": "dft", "energy_above_hull_meV_per_atom": 116, "magnetic_order": "antiferromagnetic"}, "notes_on_the_results": {"notes": ["Of the 2.94 that the ions add to the mean permittivity, 1.56 comes from the vibration at 166 cm⁻¹ (kinetic energy 49% La and 47% F) and 1.28 from that at 483 cm⁻¹ (75% F and 25% Ru).", "The lowest optical vibration's kinetic energy is 100% F, and the highest one's 100% F.", "The lowest frequency is too near zero to tell whether the crystal would distort, since for such a vibration a real one under 29 cm⁻¹ can't be told from an imaginary one.", "Where the gap without exact exchange is narrow or closed, as it is here, HSE06's electronic permittivity can be far off.", "The structure's symmetry forbids piezoelectricity.", "For comparison, the crystal was relaxed again and calculated wholly in PBEsol, with a U of 3.5 eV on Ru. Its volume there is 1.5% smaller. Its gap on the k-mesh is then 2.30 eV. That gives a mean electronic permittivity of 2.40 and a static one of 5.34, with the lowest vibration at 6i cm⁻¹. That relaxation, and any run in PBEsol with phonons or Berry phases, count in this record's times, but not in its values.", "The remaining notes are on the crystal's structure and ground state.", "A distortion to a lower symmetry shifts atoms by up to 0.03 Å, which is averaged out in the structure that is given.", "Without a U, the gap in r²SCAN of a compound with moments on an open d shell can be several times too narrow.", "The ground state leaves out spin–orbit coupling, which is strong on Ru, and can change or remove the moments, and with them the order and any gap."]}, "run_times": {"this_property": ["r²SCAN finite-difference Γ-point phonons with their ground state (16 atoms, 72 k-points, spin-polarised): 8.2 min on 16 vCPUs (Intel Xeon).", "r²SCAN single point with Berry-phase polarisation, 14 runs (16 atoms, 180 k-points, spin-polarised): 11 s to 1.8 min each on 16 vCPUs (Intel Xeon), summing to 10 min.", "HSE06 single point (16 atoms, 32 k-points, spin-polarised): 21 s on 16 vCPUs (AMD EPYC).", "HSE06 DFPT permittivity and Born charges with their ground state (16 atoms, 32 k-points, further k-points of its own for the field's response, spin-polarised): 7.0 min on 32 vCPUs (Intel Xeon).", "PBEsol+U single point, 4 runs (16 atoms, spin-polarised): from 7 s (3×3×3 k-mesh, light settings) to 13 s (32 k-points) on 4 vCPUs (Intel Xeon), summing to 40 s.", "PBEsol+U search for the lowest filling of the orbitals, 2 runs (16 atoms, 8 k-points, spin-polarised, light settings): 8 s to 1.7 min each on 4 vCPUs (Intel Xeon).", "PBEsol+U relaxation (16 atoms, 32 k-points, spin-polarised, 7 steps): 30 s on 4 vCPUs (Intel Xeon).", "PBEsol+U relaxation (16 atoms, 108 k-points, spin-polarised, 2 steps): 16 s on 16 vCPUs (Intel Xeon).", "PBEsol+U single point with band energies, 2 runs (16 atoms, 108 k-points, spin-polarised): 9 s (bands at 59 k-points) and 11 s (bands at 20 k-points) on 16 vCPUs.", "PBEsol+U DFPT Γ-point phonons, permittivity and Born charges with their ground state (16 atoms, 72 k-points, 288-point k-mesh for the field's response in a reduced basis, spin-polarised): 26 min on 16 vCPUs (Intel Xeon).", "Together these used 16 vCPU-hours."]}}